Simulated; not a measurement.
{"formula": "Sr2Pd4ZnSn3", "space_group": "P-4m2", "property": "relaxed structure and formation energy", "method": {"name": "r²SCAN", "program": "dft", "known_error": "On alloys and other crystals with few anions or none in our tests, it missed measured formation enthalpies by 0.05 eV per atom and volumes by 1.5% on average. Its competing phases and elements may have used any of our builds. Put on one zero, their energies agreed within 0.13 meV per atom in nine of ten, but about one magnetic run in fifty ended in another state."}, "notes": ["A learned potential took the relaxation's first steps, and DFT finished it. No distortion of lower symmetry was looked for, except any that an order of spins or orbitals brings, so the crystal may be unstable against one.", "The values with spin–orbit coupling rest on a further run, with no atom moved. All the others leave it out.", "The hull is built from a list of measured and predicted phases of these elements, in the same method. Most of those were relaxed by a learned potential and then loosely by DFT, which in a few left the potential's cell as it was.", "In our tests the cohesive energies of 22 transition metals missed by 0.4 eV per atom on average, and a compound carries its elements' errors in proportion.", "The states at the Fermi level are averaged over about 0.1 eV.", "A label such as Pd1 counts that element's sites, in the structure's order.", "Our list of phases has no other structure of this formula, so none was compared.", "r²SCAN puts grey tin, the reference for Sn, about 0.1 eV per atom too far below white tin, the metal (against the real difference in Mehl et al., arXiv:2010.07168). So a metal's formation energy can be about 0.1 eV too high for each Sn atom, as our fit to measured intermetallics also finds, with a wide scatter. That changes its energy above the hull only where elemental Sn is a competing phase."], "values": {"formation_energy_eV_per_atom": -0.71, "energy_above_hull_meV_per_atom": 25, "cohesive_energy_eV_per_atom": 3.83, "band_gap_eV": 0.0, "states_at_fermi_level_per_eV_per_atom": 0.48, "unenhanced_sommerfeld_coefficient_mJ_per_K2_per_mol_of_atoms": 1.13, "density_g_per_cm3": 7.54, "volume_Å3_per_atom": 22.51, "magnetic_order": "none", "formation_energy_with_spin_orbit_eV_per_atom": -0.706, "band_gap_with_spin_orbit_eV": 0.0, "states_at_fermi_level_with_spin_orbit_per_eV_per_atom": 0.48, "dimensions_of_bonding": 3, "is_polar": false, "nearest_neighbours_Å": {"Pd–Sn": 2.64, "Pd–Zn": 2.64, "Sr–Pd": 3.5}, "neighbours": {"Sr": "8 Pd (4 at 3.50 and 4 at 3.54 Å), 2 Zn at 3.50 Å and 6 Sn (2 at 3.50 and 4 at 3.52 Å) [1 more Sn at 3.95 Å]", "Pd1 and Pd2": "4 Sn at 2.67 Å, 4 Pd at 3.27 Å and 4 Sr at 3.50 Å", "Pd3": "2 Zn at 2.64 Å, 3 Sn (2 at 2.64 and 1 at 2.65 Å) and 4 Sr at 3.54 Å", "Zn": "4 Pd at 2.64 Å, 4 Sn at 3.27 Å and 4 Sr at 3.50 Å", "Sn1": "4 Pd at 2.64 Å, 4 Zn at 3.27 Å and 4 Sr at 3.50 Å", "Sn2": "5 Pd (1 at 2.65 and 4 at 2.67 Å) and 4 Sr at 3.52 Å [1 more Sr at 3.95 Å]"}, "lowest_mixture_of_other_formulas": [{"formula": "SrPd2Sn2", "space_group": "P2_1/m", "share_of_atoms": 0.5, "formation_energy_eV_per_atom": -0.747, "structure_is_from": "OQMD"}, {"formula": "SrPdSn", "space_group": "P2_1/c", "share_of_atoms": 0.3, "formation_energy_eV_per_atom": -0.808, "structure_is_from": "Alexandria"}, {"formula": "PdZn", "space_group": "P4/mmm", "share_of_atoms": 0.2, "formation_energy_eV_per_atom": -0.596, "structure_is_from": "the Materials Project"}], "energy_above_that_mixture_meV_per_atom": 25}, "structure": {"cell": {"a": 4.63, "c": 10.504}, "sites": [["Sr", "2g", 0, 0.5, 0.2497], ["Pd", "1a", 0, 0, 0], ["Pd", "1b", 0.5, 0.5, 0], ["Pd", "2g", 0, 0.5, 0.621], ["Zn", "1c", 0.5, 0.5, 0.5], ["Sn", "1d", 0, 0, 0.5], ["Sn", "2g", 0, 0.5, 0.8736]], "relaxed_in": "r²SCAN", "before_relaxation": {"source": "a calculated one from the Alexandria database", "space_group": "P-4m2", "cell": {"a": 4.712, "c": 10.39}, "sites": [["Sr", "2g", 0, 0.5, 0.2487], ["Pd", "1a", 0, 0, 0], ["Pd", "1b", 0.5, 0.5, 0], ["Pd", "2g", 0, 0.5, 0.6193], ["Zn", "1c", 0.5, 0.5, 0.5], ["Sn", "1d", 0, 0, 0.5], ["Sn", "2g", 0, 0.5, 0.8752]]}}, "notes_on_the_results": {"notes": ["The formation energy is relative to fcc Sr (ferromagnetic in r²SCAN, unlike the real metal; the moments lower that metal by about 8 meV per Sr atom), fcc Pd (ferromagnetic in r²SCAN, unlike the real metal; the moments lower that metal by about 10 meV per Pd atom), hcp Zn and grey Sn.", "No lower state came from starting with parallel or opposed spins."]}, "run_times": {"relaxation_and_ground_state": ["The learned potential PET-MAD, first guess at the structure, which DFT may not use (10 atoms): 12 s on 4 vCPUs (AMD EPYC).", "r²SCAN single point, 11 runs: from 9 s (10 atoms, 144 k-points, light settings) to 40 s (20 atoms, 72 k-points, spin-polarised, light settings) on 4 vCPUs (AMD EPYC), summing to 3.8 min.", "r²SCAN single point (20 atoms, 72 k-points, spin-polarised, light settings): 21 s on 16 vCPUs (AMD EPYC).", "r²SCAN relaxation (10 atoms, 192 k-points, 5 steps): 11 s on 16 vCPUs (AMD EPYC).", "r²SCAN single point with band energies (10 atoms, 196 k-points, bands at 121 k-points): 15 s on 16 vCPUs (AMD EPYC).", "r²SCAN single point with density of states (10 atoms, 147 k-points, 1,176-point k-mesh for the density of states): 13 s on 16 vCPUs (AMD EPYC).", "r²SCAN+SOC single point with density of states (10 atoms, 147 k-points, 1,176-point k-mesh for the density of states): 43 s on 16 vCPUs (AMD EPYC).", "Together these used 44 vCPU-minutes."]}}